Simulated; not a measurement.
{"formula": "Li3CeTe3", "space_group": "R-3", "property": "band gap", "method": {"name": "HSE06, without phonons or spin–orbit coupling", "program": "dft", "known_error": "We have no test on such magnets, and in our tests on 44 magnetic insulators of 3d metals HSE06 missed the measured gap by 0.7 eV on average."}, "notes": ["Spin–orbit coupling, which is left out, splits a partly filled f shell, and may change this gap markedly.", "Coordinates of k are in the reciprocal axes of the conventional cell.", "The remaining notes are on the crystal's structure and ground state.", "r²SCAN leaves the 4f electron of trivalent Ce at the Fermi level, which can make an insulator a metal. A partly filled 4f shell has several states in r²SCAN, and a calculation can end in one that is up to 0.1 eV per atom above the lowest.", "r²SCAN+rVV10 can choose the wrong magnetic order, or give one to a crystal that really has none."], "values": {"band_gap_eV": 2.62, "gap_type": "indirect", "valence_top_at": "Γ", "conduction_bottom_at": "zone-boundary point k = (0.5, 0, 0.5)", "least_direct_gap_eV": 3.03, "least_direct_gap_at": "zone-boundary point k = (0.5, 0, 0.5)", "band_gap_with_spin_orbit_eV": null}, "structure": {"cell": {"a": 7.962, "c": 22.184}, "sites": [["Li", "18f", 0.0055, 0.3181, 0.1227], ["Ce", "6c", 0, 0, 0.334], ["Te", "18f", 0.0028, 0.3509, 0.9164]], "relaxed_in": "r²SCAN+rVV10", "starting_structure": "a calculated one from the Alexandria database"}, "ground_state": {"method": "r²SCAN+rVV10", "program": "dft", "energy_above_hull_meV_per_atom": 26, "band_gap_eV": 1.08, "band_gap_with_spin_orbit_eV": 1.01, "magnetic_order": "antiferromagnetic"}, "notes_on_the_results": {"notes": ["HSE06 with spin–orbit coupling isn't set up here for magnets. The change that the coupling makes in r²SCAN+rVV10 would leave a gap of 2.55 eV, but what it does to this partly filled shell there needn't hold in HSE06."]}, "run_times": {"this_property": ["HSE06 single point with band energies (14 atoms, 25 k-points, bands at 3 k-points, spin-polarised): 6.2 min on 16 vCPUs (Intel Xeon)."]}}